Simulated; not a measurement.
{"formula": "Au6Zn7", "space_group": "R-3m", "property": "optical response and colour of a metal", "method": {"name": "r²SCAN", "program": "dft", "known_error": "In our tests on 21 metals, its reflectance near 633 nm missed the measured one by 4 percentage points in the median, but by 19 to 28 in copper, TiN and AuAl₂, and in an earlier test by 38 in VN."}, "notes": ["The spectrum is that of independent particles, without local fields or spin–orbit coupling. The free electrons' damping isn't calculated, but taken as 0.1 eV. The transitions between bands are smeared by 0.1 eV, and their lifetimes, which would smooth peaks and dips, are left out.", "A reflectance is a flat surface's at normal incidence, and the colour is that of its mirror reflection in daylight. They and ε are means over polarisations. The film is free-standing and has that mean ε, and the sunlight is AM1.5G. The sphere is far smaller than the wavelength, and a value for a range is a mean over photon energy.", "r²SCAN puts the filled d bands of Au too high, so any transitions from them begin too low, in a true metal by some tenths of an eV.", "The lowest plasmon is taken as the first energy at which ε₁ rises through zero with an ε₂ under 2, or under 5 if that zero is sharp."], "structure": {"cell": {"a": 5.152, "c": 26.495}, "sites": [["Au", "6c", 0, 0, 0.1681], ["Au", "6c", 0, 0, 0.3381], ["Au", "6c", 0, 0, 0.4474], ["Zn", "3a", 0, 0, 0], ["Zn", "18h", 0.1672, 0.8328, 0.7466]], "relaxed_in": "r²SCAN", "starting_structure": "a calculated one from the Alexandria database"}, "values": {"unscreened_plasma_energy_of_free_electrons_eV": 5.81, "least_unscreened_plasma_energy_over_polarisations_eV": 5.35, "polarisation_of_plasmon_and_onset": "across c", "lowest_plasmon_eV": null, "interband_onset_eV": null, "reflectance_percent": {"450 nm": 72, "550 nm": 72, "633 nm": 74, "650 nm": 74}, "permittivity_at_633_nm": {"ε1": -20, "ε2": 30}, "interband_ε2": {"0.5 eV": 67, "0.75 eV": 53, "1 eV": 43, "1.25 eV": 47, "1.5 eV": 46, "2 eV": 28, "3 eV": 11, "5 eV": 4.1}, "plasmonic_quality_−ε1/ε2_at_633_nm": 0.67, "colour_CIELAB": {"L*": 88, "a*": 1, "b*": 0, "C*": 1}, "sunlight_absorbed_by_an_opaque_piece_percent": 28, "daylight_through_a_10_nm_film_percent": 15, "width_of_hyperbolic_range_eV": 0.0, "absorption_of_a_small_sphere_in_water_um2_per_um3": {"400 to 700 nm": 10, "700 to 1350 nm": 3.0}, "mean_interband_ε2_from_800_to_2500_nm": 50}, "ground_state": {"method": "r²SCAN", "program": "dft", "energy_above_hull_meV_per_atom": 85, "magnetic_order": "none"}, "notes_on_the_results": {"notes": ["The free electrons' plasma energy is 5.81 eV (6.0 across c and 5.3 along c). The plasmon is given for light polarised across c, where the crystal conducts best. That polarisation's ε₁ first rises through zero at 9.20 eV, but with an ε₂ of 2.4 that is too damped to count as a plasmon. With such a loss a zero counts only if its width is under a fifth of its energy, and this one's width is more than that energy. That polarisation has no plasmon up to 22 eV.", "For light polarised across c, the ε₂ of the transitions between bands is already over 1 at 0.3 eV, the lowest energy that is looked at, so no onset is given.", "At 633 nm, depending on the polarisation, it reflects 75% across c and 71% along c, a contrast of 4 points.", "The absorption of a small sphere of it in water has no strong, clear peak between 0.5 and 5 eV, but rises to 123 μm² per μm³ by 5 eV. The sphere's plasmon needs ε₁ near −3.5 and a small ε₂.", "From 1.15 eV to 1.21 eV, ε₁ is negative for one polarisation and positive for another. But to count as hyperbolic it has to be larger in size than ε₂ in both, and no such range is 0.05 eV wide. Within that stretch it comes nearest at 1.16 eV, where ε is −8.7 + 46i across c and 0.30 + 47i along c."]}, "run_times": {"this_property": ["r²SCAN single point with independent-particle optics (13 atoms, 338 k-points, 169-point k-mesh for the optics, 162 bands, k·p interpolation between the k-points): 75 s on 4 vCPUs (AMD EPYC)."]}}